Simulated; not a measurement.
{"formula": "Cs2ZrAs2", "space_group": "Ibam", "property": "spin–orbit splittings at the band edges", "method": {"name": "r²SCAN with spin–orbit coupling", "program": "dft", "known_error": "In our tests on 11 semiconductors with no atom heavier than tellurium, r²SCAN's split-off energies were typically 5% under the measured ones (in Carrier and Wei, arXiv:cond-mat/0403409), while its gaps are usually too narrow, and its spin splittings have had only one test against measurement (Sakano et al., arXiv:1205.3005)."}, "notes": ["The bands, and so the gap, were made self-consistent with spin–orbit coupling, with no atom moved.", "The crystal has an inversion, which with time reversal keeps every level twofold, so no band's spins are split.", "Coordinates of k are in the reciprocal axes of the conventional cell."], "caution": "The crystal's structure or ground state is in some doubt; see the notes after the results.", "structure": {"cell": {"a": 7.859, "b": 14.471, "c": 6.957}, "sites": [["Cs", "8j", 0.1386, 0.3457, 0], ["Zr", "4a", 0, 0, 0.25], ["As", "8j", 0.1769, 0.0951, 0]], "relaxed_in": "r²SCAN+rVV10", "starting_structure": "a calculated one from the Alexandria database"}, "values": {"r²SCAN_gap_without_the_coupling_eV": 0.9, "r²SCAN_gap_with_the_coupling_eV": 0.9, "valence_top_at": "zone-boundary point k = (0, 1, 0)", "conduction_bottom_at": "zone-boundary point k = (0, 1, 0)", "valence_spin_splitting_meV": 0, "valence_spin_splitting_coefficient_α_eV_Å": 0, "conduction_spin_splitting_meV": 0, "conduction_spin_splitting_coefficient_α_eV_Å": 0}, "ground_state": {"method": "r²SCAN+rVV10", "program": "dft", "energy_above_hull_meV_per_atom": 0, "magnetic_order": "none"}, "notes_on_the_results": {"notes": ["Without the coupling, the conduction edge at the zone-boundary point k = (0, 1, 0) has three levels within 260 meV. With it, the second pair of levels there lies 22 meV higher than the first, and the third 258 meV higher. The closest fit to one threefold level has a split-off energy of under 1 meV. That doesn't count as a value, since unrelated levels can fit so small an energy by chance.", "Without the coupling, the valence edge isn't a threefold level that lies clear of the other bands, so it gets no split-off energy.", "The remaining notes are on the crystal's structure and ground state.", "At its size, the gap in r²SCAN+rVV10 is typically 20 to 40% too narrow, by our tests, and can be under half the real one."]}, "run_times": {"this_property": ["r²SCAN single point, 2 runs (10 atoms): 10 s (32 k-points) and 14 s (120 k-points) on 4 vCPUs (AMD EPYC).", "r²SCAN single point with band energies (10 atoms, 72 k-points, bands at 76 k-points): 8 s on 16 vCPUs (AMD EPYC).", "r²SCAN single point with band energies (10 atoms, 72 k-points, bands at 11 k-points): 14 s on 4 vCPUs (AMD EPYC).", "r²SCAN+SOC single point with band energies (10 atoms, 48 k-points, with a search for the band edges over many further k-points): 11 s on 16 vCPUs (AMD EPYC).", "Together these used 7.6 vCPU-minutes."]}}